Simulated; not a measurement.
{"formula": "Er3Cu4Si4", "space_group": "Immm", "property": "plasma frequency and Fermi velocity", "method": {"name": "r²SCAN", "program": "Our DFT code and BoltzTraP2 26.3.1", "known_error": "In our tests on 28 metals, its plasma frequencies missed the measured ones by 13% in the median and were mostly too high, most of all in the magnets Fe and FeSn, at 1.7 and 2.6 times the measured."}, "notes": ["BoltzTraP2 interpolated the bands from 520 irreducible k-points. The sums over the Fermi surface are at 300 K, without spin–orbit coupling. The plasma frequency is Drude's, unscreened. All electrons are taken to have one mean free path λ, which isn't calculated. Correlations that make electrons heavier are left out.", "The remaining notes are on the crystal's structure and ground state.", "Er is calculated as trivalent, with its 4f electrons held in the core, so their moment and levels are left out. Its PAW file is pslibrary's, regenerated with an added f projector that was set by agreement with VASP."], "values": {"plasma_frequency_eV": 3.25, "rms_fermi_velocity_1e5_m_per_s": 5.77, "resistivity_times_mean_free_path_1e-16_ohm_m2": 29.2, "lowest_plasma_frequency_eV": 2.49, "highest_plasma_frequency_eV": 4.02, "resistivity_times_mean_free_path_along_best_axis_1e-16_ohm_m2": 21.0, "resistivity_times_mean_free_path_along_worst_axis_1e-16_ohm_m2": 48.2}, "structure": {"cell": {"a": 4.085, "b": 6.479, "c": 13.521}, "sites": [["Er", "2a", 0, 0, 0], ["Er", "4j", 0.5, 0, 0.3703], ["Cu", "8l", 0, 0.3091, 0.3307], ["Si", "4h", 0, 0.1853, 0.5], ["Si", "4i", 0, 0, 0.2161]], "relaxed_in": "r²SCAN", "starting_structure": "a calculated one from the Materials Project"}, "ground_state": {"method": "r²SCAN", "program": "our DFT code", "energy_above_hull_meV_per_atom": 0, "magnetic_order_without_4f_moments": "none"}, "notes_on_the_results": {"notes": ["The plasma frequency is 4.02 eV along a, 3.04 along b and 2.49 along c, with a root mean square of 3.25.", "The resistivity times λ is 21.0 × 10⁻¹⁶ Ω m² along a, 29.0 along b and 48.2 along c, with a harmonic mean of 29.2."]}, "run_times": {"this_property": ["Our DFT code, r²SCAN single point with band energies, 5 runs (11 atoms, 240 k-points): from 8 s (bands at 77 k-points) to 15 s (bands at 520 k-points) on 16 vCPUs (AMD EPYC), summing to 63 s.", "BoltzTraP2, band interpolation and Boltzmann transport, 3 runs (11 atoms, 4 bands): from 3 s (77 irreducible k-points) to 4 s (520 irreducible k-points) on 4 vCPUs (AMD EPYC), summing to 10 s.", "Together these used 17 vCPU-minutes."]}}